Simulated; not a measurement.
{"formula": "Ir2PtZn6", "space_group": "P6/mmm", "property": "electric field gradients and quadrupole couplings", "method": {"name": "r²SCAN", "program": "dft", "known_error": "These runs use's own PAW data, which differ from the ground state's."}, "notes": ["The gradients are for atoms at rest. Vzz is the tensor's principal value of largest size. A coupling is the size of eQVzz/h, for the isotope's tabulated quadrupole moment Q (Stone, IAEA, INDC(NDS)-0833, 2021).", "Spin–orbit coupling is left out, which can move the gradients at and beside Ir and Pt. In our tests it moved some heavy elements' by next to nothing, and Bi's in Bi₂Se₃ by over half.", "We haven't compared a gradient at Pt with measurement, so the known error doesn't cover it."], "caution": "Some of these results are doubtful; see the notes after them.", "structure": {"cell": {"a": 7.184, "c": 2.755}, "sites": [["Ir", "2c", "1/3", "2/3", 0], ["Pt", "1a", 0, 0, 0], ["Zn", "6k", 0.3355, 0, 0.5]], "relaxed_in": "r²SCAN", "starting_structure": "a calculated one from the Alexandria database"}, "values": {"sites": {"Ir": {"Vzz_1e21_V_per_m2": -28.3, "asymmetry": 0.0, "Vzz_axis": "along c (towards a neighbouring Ir)", "isotope": "191Ir", "quadrupole_coupling_size_MHz": 559, "highest_NQR_line_MHz": 279}, "Pt": {"Vzz_1e21_V_per_m2": -23.3, "asymmetry": 0.0}, "Zn": {"Vzz_1e21_V_per_m2": 3.2, "asymmetry": 0.8, "isotope": "67Zn", "quadrupole_coupling_size_MHz": 9.43, "highest_NQR_line_MHz": 2.57}}}, "ground_state": {"method": "r²SCAN", "program": "dft", "energy_above_hull_meV_per_atom": 83, "magnetic_order": "none"}, "notes_on_the_results": {"notes": ["By Löwdin's projections in the DFT code, Ir's d orbitals hold 8.53 electrons, and dxy + dx²−y² − (dxz + dyz)/2 − dz² is +0.16, with z along the axis of Vzz. These counts move charge from anions to cations, so they compare only between sites with like neighbours, and to about 0.03 electron. A positive imbalance makes Vzz more positive, but uneven p orbitals, which aren't counted, often outweigh it.", "The gradient at Pt is what is left of large parts that cancel.", "The gradient at Ir is less sure than the known error says.", "At Pt and Zn, a coarser mesh of k-points may change the gradient by up to a quarter, or by 0.04 × 10²¹ V/m² where it is small.", "Where the asymmetry is near 1, Vzz's sign and axis say little."]}, "run_times": {"this_property": ["r²SCAN single point with electric field gradients (9 atoms, 4,320 k-points): 65 s on 4 vCPUs (Intel Xeon).", "r²SCAN single point with electric field gradients on a coarser k-mesh as a check (9 atoms, 1,863 k-points): 66 s on 4 vCPUs (Intel Xeon).", "r²SCAN single point (9 atoms, 882 k-points): 30 s on 4 vCPUs (Intel Xeon).", "Together these used 11 vCPU-minutes."]}}